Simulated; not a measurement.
{"formula": "ScAsO4", "space_group": "I4_1/amd", "property": "barrier to an ion's migration", "of": {"ion": "Sc", "charge": 3, "mechanism": "vacancy", "path": "the easiest"}, "method": {"name": "HSE06 in a supercell, on paths from nudged elastic bands in the learned potential PET-MAD", "program": "The DFT code, with UPET 0.3.1 and ASE 3.30 for the paths", "known_error": "In our tests on 21 barriers of charged defects in insulators, nearly all of them vacancies, HSE06 missed the measured one by 0.16 eV on average and was too low in 17, where r²SCAN missed by 0.13 eV; none of those had a charge of over 2, for which supercells err more."}, "notes": ["The barrier is the least energy, above the lowest form of one isolated vacancy, at which the hops that were found join into an endless path. The energy to make the vacancy, its binding to other defects, and zero-point motion are left out.", "The potential's own figures and the size corrections come from structures that the learned potential PET-MAD relaxed and DFT didn't. The potential was trained on r²SCAN, and has no notion of charge.", "Each energy has its own size correction, for the strain between the defect and its periodic copies, which the potential finds in a cell of 288 atoms. By a sum over point charges, the charge's interaction with its copies makes the barrier too high by about 2.8 eV divided by the static permittivity, which wasn't calculated.", "HSE06 samples the supercell's whole zone with one special k-point.", "The search follows a limited number of forms and hops, and can miss a lower path.", "Fixed settings of the search for hops, unless a run says otherwise: BFGS relaxes the defect's forms to 0.015 eV/Å or for 150 steps, whichever comes first. Each hop is first relaxed halfway along, in up to 5 of the roomiest ways past the atoms in between. Only hops that may bear on a barrier, and a few more, get a band, by one of those ways. Another way gets one only if its middle lies below that band's top, so a lower way can be missed. A band starts with 5 to 9 images between its ends, and has springs of 1 eV/Å² and the improved tangent. FIRE moves it to 0.3 eV/Å or for 25 steps, and then, with its top image climbing and looser limits for the others, to 0.04 eV/Å or for 80 steps. A band that passes a resting place is split there. A top image that hasn't settled is then moved on its own, by BFGS. A hop is given up if its ends relax to other places, if over 0.12 eV/Å is left on its top image, or if an atom jumps over 2.2 Å between images. In a larger cell BFGS relaxes each form and saddle to 0.01 eV/Å or for 110 steps, with a saddle kept from moving along its unstable mode, or along its band if none is found. It counts as lost there if its fastest atom's distance to one of its 4 nearest neighbours changes by over 0.3 Å. Any band still running 120 minutes into the search is stopped, and so is any relaxation at 180 minutes.", "Fixed settings of the denser bands in PET-MAD: up to 12 hops that still have no saddle, and may decide the easiest path or the barrier that was asked for, get such bands from two starts, and keep the lower. Those have 7 to 35 images between their ends, whatever number the run has set, and springs of 5 eV/Å². FIRE moves them whole for up to 250 steps, and only then do their top images climb, by BFGS. They are given up 220 minutes into the search, and in this potential the search's other two limits on time are 180 minutes longer than usual.", "Fixed settings of DFT's correction of a hop: it takes up to 10 quasi-Newton steps, which start from the potential's force constants and move no atom over 0.2 Å. They end once the next is predicted to change the energy by under 0.02 eV, or 0.06 after the last that is allowed, and that change is added. A saddle whose first forces reach 0.15 eV/Å (rms) is also tested by a step off it, if any step is left. HSE06 takes its own such steps after the semilocal functional's, from that one's geometry and force constants wherever it has settled the cell.", "The remaining notes are on the crystal's structure and ground state.", "The gap in r²SCAN is typically 20 to 30% too narrow, by our tests."], "values": {"barrier_eV": 1.83, "path_crosses_the_crystal": "in all three directions", "hops_calculated_in_DFT": [{"between": "two Sc sites", "length_Å": 3.69, "direction": "along ⟨201⟩", "saddle_above_the_lowest_form_eV": 1.83}], "neighbours_of_the_moving_ion": {"at_the_limiting_saddle": "4 O at 1.90 to 2.02 Å", "nearest_other_atom_there": "O at 3.14 Å", "nearest_O_there_had_they_not_moved": "1.49 to 2.16 Å", "nearest_O_when_it_is_on_its_lattice_site": "8 at 2.15 to 2.31 Å"}, "size_correction_in_the_barrier_eV": -0.15, "by_the_learned_potential_alone": {"barrier_eV": 1.79, "energies_along_the_limiting_hop_without_size_correction_eV": [0.0, 0.39, 1.43, 1.88, 1.95, 1.87, 1.37, 0.38, 0.0], "limiting_hop_bows_by_Å": 0.8}}, "structure": {"origin_choice": 2, "cell": {"a": 6.725, "c": 6.119}, "sites": [["Sc", "4a", 0, 0.75, 0.125], ["As", "4b", 0, 0.25, 0.375], ["O", "16h", 0, 0.0631, 0.1918]], "relaxed_in": "r²SCAN", "starting_structure": "a calculated one from the Materials Project"}, "ground_state": {"method": "r²SCAN", "program": "dft", "energy_above_hull_meV_per_atom": 0, "magnetic_order": "none"}, "notes_on_the_results": {"notes": ["The supercell has 48 atoms and repeats every 9.1 Å, with the crystal's lattice held. The vacancy is made by removing Sc³⁺, against a uniform background charge, so no polaron goes with it. A real vacancy may take a lower charge than that. The lattice is r²SCAN's, and HSE06's own could give another barrier. The potential has no notion of charge, so its own energies may be those of another charge.", "For comparison, r²SCAN by the DFT code puts the limiting saddle 1.98 eV above the same form of the vacancy, with the same correction for the cell's size, where HSE06 has 1.83.", "On the vacancy as r²SCAN had relaxed it, HSE06 found forces of 0.21 eV/Å (rms), and took 1 step, which moved atoms by up to 0.03 Å. On the saddle as r²SCAN had relaxed it, HSE06 found forces of 0.25 eV/Å (rms), and took 1 step, which moved atoms by up to 0.05 Å.", "In the supercell the potential has 1.95 eV for the saddle that limits its own easiest path, and on the same structures, with no atom moved, a second potential, PET-OMat, has 1.87 eV."]}, "run_times": {"this_property": ["HSE06 single point, 6 runs: from 9 s (12 atoms, 3×3×3 k-mesh) to 25 s (47 atoms, 1 k-point, charged cell) on 16 vCPUs (AMD EPYC), summing to 1.9 min.", "r²SCAN single point, 9 runs: from 5 s (12 atoms, 3×3×3 k-mesh) to 13 s (47 atoms, 1 k-point, charged cell) on 4 vCPUs (AMD EPYC), summing to 91 s.", "The learned potential PET-MAD, relaxations and nudged elastic bands for a vacancy's hops, then single points of the smaller cell in PET-OMat (47 atoms, at least 1 path, minima and saddles relaxed again with 287 atoms): 2.8 min on 16 vCPUs (AMD EPYC).", "The learned potential PET-MAD, finite-difference Hessian to precondition DFT's steps, 2 runs (47 atoms): 28 s each on 4 vCPUs (Intel Xeon).", "Together these used 86 vCPU-minutes."]}}